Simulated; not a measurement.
{"formula": "MnTi2O5", "space_group": "C2/c", "property": "lattice thermal conductivity", "of": {"temperature_K": 600}, "method": {"name": "the phonons' Boltzmann equation with three-phonon, four-phonon and isotope scattering but none by spins, and wave-like tunnelling between branches, on forces from r²SCAN+U", "program": "The DFT code, phono3py 4.13 and FourPhonon 1.3, with our own scripts for the force constants", "known_error": "In our test of r²SCAN near 300 K on 7 crystals with such strongly damped phonons, it was typically a factor of 1.4 from the measured value, and mostly too low. None of those was a metal or a magnet, or held hydrogen."}, "notes": ["The crystal is taken as perfectly ordered, and any mixing of its elements on one kind of site, as in a solid solution, would usually lower the conductivity, and greatly if their masses differ widely.", "The conductivity is a mean over directions, for the perfect lattice as it is at 0 K, whether or not that survives to this temperature.", "The force constants were fitted to the forces in 86 randomly displaced supercells, with Born charges found by perturbation theory with PBEsol+U, on the crystal as relaxed in that, with a U of 3.9 eV on Mn.", "The forces are those of the antiferromagnetic state that was calculated, at 0 K. Heat that the spins carry is left out, and so is their scattering of phonons. That scattering would lower the lattice's part, above all where the spins are disordered. In our test at 300 K, MnF₂, MnO and MnTe, and NiO and Fe₂O₃ with a U, came out at 0.7 to 1.4 times their measured conductivities, but Cr₂O₃ at 3.4 times.", "The strongest bonds set the cubic forces' share, which says little of a loosely held atom.", "The carriers' medians are weighted by the heat that each mode carries, and that of the free path needn't be the product of the other two. These medians follow whichever modes still carry the heat, so more scattering can raise them.", "Branches are counted from the lowest at each wavevector.", "The phonons' mesh has 350 wavevectors, and a listed mode's share of the heat is that of all its equivalent wavevectors together. The modes nearest Γ also stand for the longer waves that the mesh misses, so their shares, and those of the lowest frequencies, depend on the mesh.", "Tunnelling between branches is in the conductivity, and is left out of the shares of the heat and of the medians.", "The heat capacity and the diffusivity too are the vibrations' alone.", "Wavevectors q are in the reciprocal axes of the conventional cell.", "The remaining notes are on the crystal's structure and ground state.", "In our tests on oxides of divalent Mn or Ni, the gap in r²SCAN with a U was mostly too narrow, by up to 1.8 eV.", "r²SCAN+U can choose the wrong magnetic order, or give one to a crystal that really has none."], "caution": "Some of these results are doubtful; see the notes after them.", "structure": {"cell": {"a": 10.017, "b": 5.297, "c": 7.09, "beta": 110.13}, "sites": [["Mn", "4a", 0, 0, 0], ["Ti", "8f", 0.1337, 0.4863, 0.2178], ["O", "4e", 0, 0.2264, 0.25], ["O", "8f", 0.0866, 0.362, 0.9434], ["O", "8f", 0.1984, 0.1801, 0.6704]], "relaxed_in": "r²SCAN+U (U = 1.7 eV on Mn and 1.4 eV on Ti)", "starting_structure": "a calculated one from the Open Quantum Materials Database"}, "values": {"conductivity_W_per_m_K": 3.3, "conductivity_by_axis_W_per_m_K": {"a": 3.4, "b": 2.9, "c": 3.5}, "isotopically_pure_conductivity_W_per_m_K": 3.3, "conductivity_in_100_nm_grains_W_per_m_K": 2.9, "conductivity_by_axis_within_one_100_nm_grain_W_per_m_K": {"a": 2.8, "b": 2.6, "c": 3.2}, "frequency_below_which_heat_is_carried_in_100_nm_grains_cm-1": {"50%": 90, "90%": 348}, "percent_of_heat_by_the_lowest_three_branches_in_100_nm_grains": 66, "lattice_thermal_diffusivity_mm2_per_s": 0.94, "isochoric_heat_capacity_MJ_per_m3_K": 3.48, "heat_carriers": {"median_free_path_nm": 11, "median_speed_km_per_s": 3.7, "median_lifetime_ps": 2.4, "percent_of_heat_capacity_that_carries_half_the_heat": 0.55}, "frequency_below_which_heat_is_carried_cm-1": {"50%": 80, "90%": 306}, "percent_of_heat_by_frequency_cm-1": {"0 to 50": 22, "50 to 100": 42, "100 to 150": 12, "150 to 200": 6, "200 to 250": 4, "250 to 300": 3, "300 to 350": 2, "350 to 400": 2, "400 to 450": 1, "over 450": 5}, "percent_of_heat_by_branch": {"1": 25, "2": 28, "3": 18, "4": 2, "5": 1, "6": 2, "7 to 48": 23}, "modes_that_carry_the_most_heat": [{"branch": 1, "at": "q = (1/5, 0, 0)", "equivalent_wavevectors": 2, "frequency_cm-1": 28, "speed_km_per_s": 3.8, "lifetime_ps": 44, "percent_of_heat": 5.3}, {"branch": 2, "at": "q = (1/5, 0, 0)", "equivalent_wavevectors": 2, "frequency_cm-1": 29, "speed_km_per_s": 4.1, "lifetime_ps": 21, "percent_of_heat": 3.0}, {"branch": 2, "at": "q = (0, 1/7, 0)", "equivalent_wavevectors": 2, "frequency_cm-1": 38, "speed_km_per_s": 4.1, "lifetime_ps": 14, "percent_of_heat": 2.8}, {"branch": 3, "at": "q = (0, 1/7, 0)", "equivalent_wavevectors": 2, "frequency_cm-1": 72, "speed_km_per_s": 7.8, "lifetime_ps": 3.8, "percent_of_heat": 2.8}, {"branch": 3, "at": "q = (1/5, 0, 0)", "equivalent_wavevectors": 2, "frequency_cm-1": 56, "speed_km_per_s": 7.7, "lifetime_ps": 5.5, "percent_of_heat": 2.8}, {"branch": 2, "at": "q = (1/5, 0, −1/5)", "equivalent_wavevectors": 2, "frequency_cm-1": 41, "speed_km_per_s": 4.1, "lifetime_ps": 13, "percent_of_heat": 2.7}, {"branch": 3, "at": "q = (0, 0, 1/5)", "equivalent_wavevectors": 2, "frequency_cm-1": 81, "speed_km_per_s": 7.5, "lifetime_ps": 3.7, "percent_of_heat": 2.5}, {"branch": 3, "at": "q = (1/5, 1/7, 0)", "equivalent_wavevectors": 4, "frequency_cm-1": 91, "speed_km_per_s": 7.3, "lifetime_ps": 2.4, "percent_of_heat": 2.5}], "heat_capacity_weighted_anharmonic_linewidth_percent_of_frequency": 7.0, "cubic_forces_at_classical_thermal_displacements_percent_of_harmonic": 21, "four_phonon_percent_of_heat_carrying_phonons_scattering": 11, "tunnelling_percent_of_conductivity": 33}, "ground_state": {"method": "r²SCAN+U", "program": "dft", "energy_above_hull_meV_per_atom": 35, "magnetic_order": "antiferromagnetic"}, "notes_on_the_results": {"notes": ["The conductivity would be 9% higher without four-phonon scattering, and unchanged in the relaxation-time approximation.", "Our own correction for the longest sound waves, which phono3py's mesh samples poorly, gives 11% of the conductivity.", "The grains' walls are taken to scatter every phonon. The conductivity in grains includes 1.1 W/(m K) of tunnelling, which was calculated again with the walls' scattering added to the modes' widths. The values by axis within one grain include tunnelling.", "Tunnelling isn't calculated again for the mean values without four-phonon scattering and with one isotope of each element, but is held at 1.1 W/(m K).", "By the fitted force constants, the lowest optical mode at Γ is 126 cm⁻¹, moving the atoms mostly along c, with 68% of its kinetic energy on Mn and 27% on Ti; and the lowest mode of the waves that double the cell, at the zone-boundary point q = (1, 0, 0), is 83 cm⁻¹, moving the atoms mostly along c, with 58% of its kinetic energy on Mn, 29% on Ti and 13% on O. A mode can be low because its atoms are heavy, so these shares needn't show which atom is held most loosely.", "At 600 K its phonons are strongly damped. Heat then also shifts their frequencies, which is left out, and can change the value by a third or more.", "A separate calculation of its harmonic spectrum, by frozen waves, found no imaginary mode at its own wavevectors.", "The remaining notes are on the crystal's structure and ground state.", "Another structure of this formula, one built by analogy in space group Cmcm, lies 19 meV per atom below the crystal."]}, "run_times": {"this_property": ["Drawing of randomly displaced supercells: 3 s on 4 vCPUs (AMD EPYC).", "r²SCAN+U single point, 90 runs (spin-polarised): from 9 s (48 atoms, 9 k-points) to 1.7 min (80 atoms, 12 k-points) on 16 vCPUs, summing to 49 min.", "PBEsol+U single point (16 atoms, 72 k-points, spin-polarised): 18 s on 4 vCPUs (Intel Xeon).", "PBEsol+U single point (16 atoms, 245 k-points, spin-polarised): 14 s on 16 vCPUs (AMD EPYC).", "PBEsol+U relaxation (16 atoms, 72 k-points, spin-polarised, 7 steps): 9 s on 16 vCPUs (AMD EPYC).", "PBEsol+U single point with band energies, 3 runs (16 atoms, 245 k-points, spin-polarised): from 13 s (bands at 30 k-points) to 17 s (bands at 92 k-points) on 16 vCPUs (AMD EPYC), summing to 45 s.", "PBEsol+U DFPT permittivity and Born charges with their ground state (16 atoms, 100 k-points, further k-points of its own for the field's response, spin-polarised): 40 s on 16 vCPUs (AMD EPYC).", "phono3py and FourPhonon, phonon Boltzmann transport with three-phonon scattering and randomly sampled four-phonon processes, after a fit of force constants to given forces (16 atoms, 350 three-phonon q-points): 4.4 min on 16 vCPUs (AMD EPYC).", "Together these used 15 vCPU-hours."]}}